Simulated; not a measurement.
{"formula": "CsRb2YBr6", "space_group": "P2_1/c", "property": "effective masses", "method": {"name": "r²SCAN+rVV10 without spin–orbit coupling or phonons, as the bare bands' conductivity masses, averaged over each edge's carriers at 300 K", "program": "The DFT code and BoltzTraP2 26.3.1"}, "notes": ["A carrier's mass is the harmonic mean over directions.", "The distance to the next band is the least at one k-point, among the states within 0.1 eV of the edge.", "A density-of-states mass gives the effective density of states at 300 K, and can lie under the conductivity mass where a band isn't parabolic.", "Spin–orbit coupling splits a degenerate valence top, and can make the holes' density-of-states mass lighter.", "Coordinates of k are in the reciprocal axes of the conventional cell.", "The remaining notes are on the crystal's structure and ground state.", "The gap of a halide in r²SCAN+rVV10 is typically 25 to 35% too narrow, by our tests."], "caution": "Some of these results are doubtful; see the notes after them.", "values": {"electron_mass_mₑ": 3.5, "electron_masses_by_direction_mₑ": {"along b": 2.8, "at 10° from a": 3.7, "at 10° from the normal to the ab plane": 4.0}, "electron_density_of_states_mass_mₑ": 2.7, "effective_density_of_conduction_states_at_300_K_per_cm3": 1.1e+20, "conduction_bottom_at": "Γ", "distance_to_the_next_conduction_band_eV": 0.0, "hole_mass_mₑ": 9.0, "hole_masses_by_direction_mₑ": {"at 7° from the normal to the ab plane": 4.6, "at 7° from a": 16, "along b": 18}, "hole_density_of_states_mass_mₑ": 13, "effective_density_of_valence_states_at_300_K_per_cm3": 1.2e+21, "valence_top_at": "zone-boundary point k = (0, 0.5, 0.5)", "distance_to_the_next_valence_band_eV": 0.0}, "structure": {"cell": {"a": 7.93, "b": 8.847, "c": 13.163, "beta": 121.82}, "sites": [["Cs", "2a", 0, 0, 0], ["Rb", "4e", 0.2014, 0.0858, 0.7399], ["Y", "2d", 0.5, 0, 0.5], ["Br", "4e", 0.1615, 0.1601, 0.4502], ["Br", "4e", 0.2683, 0.7364, 0.4076], ["Br", "4e", 0.4313, 0.0788, 0.2762]], "relaxed_in": "r²SCAN+rVV10", "starting_structure": "a calculated one from the Alexandria database"}, "ground_state": {"method": "r²SCAN+rVV10", "program": "dft", "energy_above_hull_meV_per_atom": 38, "magnetic_order": "none"}, "notes_on_the_results": {"notes": ["Two bands meet at the valence top, to within 5 meV."], "on_the_method": {"known_error": "We have no test on bands as narrow as its electrons' and holes', whose masses depend strongly on the functional, and whose real carriers often hop as small polarons."}}, "run_times": {"this_property": ["r²SCAN+rVV10 single point with band energies, 5 runs (20 atoms, 12 k-points): from 10 s (bands at 26 k-points) to 57 s (bands at 320 k-points) on 16 vCPUs, summing to 3.1 min.", "r²SCAN+rVV10 single point with band energies (20 atoms, 12 k-points, bands at 1 k-point): 6 s on 4 vCPUs (AMD EPYC).", "BoltzTraP2, band interpolation and Boltzmann transport (20 atoms, 20 bands, 316 irreducible k-points): 5 s on 4 vCPUs (AMD EPYC).", "Together these used 50 vCPU-minutes."]}}